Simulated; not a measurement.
{"formula": "Cd2ICl3", "space_group": "C2/m", "property": "one free layer's structure and bands, and the energy to peel it off the crystal", "method": {"name": "r²SCAN+rVV10, with HSE06 for the gap that is marked so", "program": "dft", "known_error": "In our tests its exfoliation energies lay within the wide scatter of measurements for three crystals and 35% under the one measurement for a fourth, the gaps of 11 monolayers were on average a fifth narrower than tunnelling spectra give on a substrate (which itself narrows them), and the ionisation energies of three dichalcogenides were within 0.15 eV of the usual values on a substrate, so that with the narrow gaps their affinities came out 0.4 to 0.6 eV too large, while wide-gap BN's ionisation energy was 1.5 eV too small. Those tests were all without HSE06."}, "notes": ["The layer's other figures leave out spin–orbit coupling.", "The shortest contact between the crystal's layers is I–Cl.", "The layer was relaxed with about 14 Å of vacuum between its images, keeping its symmetry, and wasn't tested for distortions or unstable vibrations. Its cell is converged to about 0.3% by its stress, with any steps made between relaxations in fixed cells.", "The space group and the ground state are the bulk crystal's, as are the sizes of the errors in the later notes, though their warnings about the method hold for the layer too.", "The remaining notes are on the crystal's structure and ground state.", "The gap of a halide in r²SCAN+rVV10 is typically 25 to 35% too narrow, by our tests."], "caution": "Some of these results are doubtful; see the notes after them.", "structure": {"free_layer": {"layer_group_in_its_standard_setting": "p2_1/m11", "cell": {"a": 3.971, "b": 13.401, "gamma": 90.0}, "columns": ["element", "x", "y", "height_Å"], "atoms": [["Cd", 0.25, 0.1232, -0.173], ["Cd", 0.75, 0.3758, -0.173], ["Cd", 0.25, 0.6242, 0.173], ["Cd", 0.75, 0.8768, 0.173], ["I", 0.25, 0.2912, -2.04], ["I", 0.75, 0.7088, 2.04], ["Cl", 0.75, 0.0297, -1.459], ["Cl", 0.75, 0.554, -1.322], ["Cl", 0.25, 0.7914, -1.208], ["Cl", 0.75, 0.2086, 1.208], ["Cl", 0.25, 0.446, 1.322], ["Cl", 0.25, 0.9703, 1.459]], "relaxed_in": "r²SCAN+rVV10"}, "bulk_crystal": {"cell": {"a": 14.343, "b": 3.975, "c": 13.461, "beta": 118.24}, "sites": [["Cd", "4i", 0.249, 0, 0.376], ["Cd", "4i", 0.2505, 0, 0.875], ["I", "4i", 0.3961, 0, 0.7828], ["Cl", "4i", 0.1399, 0, 0.9816], ["Cl", "4i", 0.1391, 0, 0.492], ["Cl", "4i", 0.3606, 0, 0.2649]], "relaxed_in": "r²SCAN+rVV10", "starting_structure": "a calculated one from the Alexandria database"}}, "values": {"exfoliation_energy_meV_per_Å2": 10.4, "exfoliation_energy_meV_per_atom": 46, "layer_band_gap_eV": 3.37, "layer_gap_is_direct": true, "layer_valence_top_at": "Γ", "layer_conduction_bottom_at": "Γ", "layer_band_gap_hse06_eV": 3.9, "layer_band_gap_with_spin_orbit_eV": 3.3, "layer_ionisation_energy_eV": 6.79, "layer_electron_affinity_eV": 3.42, "layer_magnetic_order": "none", "layer_thickness_between_outermost_nuclei_Å": 4.08, "layer_strain_when_freed_percent": {"least": -0.4, "greatest": -0.1}, "layer_spacing_in_the_crystal_Å": 6.32, "shortest_contact_between_layers_Å": 3.81}, "ground_state": {"method": "r²SCAN+rVV10", "program": "dft", "energy_above_hull_meV_per_atom": 17, "magnetic_order": "none"}, "notes_on_the_results": {"notes": ["Where the edges lie is less sure than the gap, since other valleys may come close.", "In HSE06, by the DFT code, at the same positions and without spin–orbit coupling, the layer's gap is 3.90 eV, direct or nearly so. The crystal's gap in HSE06 is 3.48 eV.", "In the DFT code's r²SCAN+rVV10, the layer's gap is 3.30 eV with spin–orbit coupling and 3.37 eV without."]}, "run_times": {"this_property": ["r²SCAN+rVV10 single point, 9 runs (12 atoms): from 23 s (8 k-points, cell with vacuum) to 40 s (60 k-points) on 4 vCPUs (Intel Xeon), summing to 4.9 min.", "r²SCAN+rVV10 single point (12 atoms, 60 k-points): 12 s on 16 vCPUs (Intel Xeon).", "r²SCAN+rVV10 relaxation in a fixed cell, 4 runs (12 atoms, 12 k-points, cell with vacuum): from 14 s (6 steps) to 26 s (5 steps) on 16 vCPUs (Intel Xeon), summing to 76 s.", "r²SCAN+rVV10 single point with band energies, 4 runs (12 atoms, cell with vacuum): from 15 s (10 k-points, bands at 39 k-points) to 36 s (12 k-points, bands at 39 k-points) on 16 vCPUs (Intel Xeon), summing to 89 s.", "HSE06 single point with band energies (12 atoms, 6 k-points, bands at 3 k-points, cell with vacuum): 50 s on 32 vCPUs (Intel Xeon).", "HSE06 single point with band energies (12 atoms, 36 k-points, bands at 1 k-point): 22 s on 16 vCPUs (AMD EPYC).", "r²SCAN+rVV10+SOC single point with band energies (12 atoms, 8 k-points, bands at 12 k-points, cell with vacuum): 23 s on 16 vCPUs (Intel Xeon).", "Together these used 1.8 vCPU-hours."]}}